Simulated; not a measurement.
{"formula": "LiCe4S5", "space_group": "I4/m", "property": "relaxed structure and formation energy", "method": {"name": "r²SCAN", "program": "dft", "known_error": "On compounds other than oxides and halides in our tests, it missed measured formation enthalpies by 0.06 eV per atom and volumes by 1.6% on average. Its competing phases and elements may have used any of our builds. Put on one zero, their energies agreed within 0.13 meV per atom in nine of ten, but about one magnetic run in fifty ended in another state."}, "notes": ["A learned potential took the relaxation's first steps, and DFT finished it. No distortion of lower symmetry was looked for, except any that an order of spins or orbitals brings, so the crystal may be unstable against one.", "The hull is built from a list of measured and predicted phases of these elements, in the same method. Most of those were relaxed by a learned potential and then loosely by DFT, which in a few left the potential's cell as it was.", "The states at the Fermi level are averaged over about 0.1 eV.", "A label such as S1 counts that element's sites, in the structure's order.", "The formation energy is relative to bcc Li, fcc Ce and orthorhombic S₈.", "Our list of phases has no other structure of this formula, so none was compared.", "r²SCAN leaves the 4f electron of trivalent Ce at the Fermi level, which can make an insulator a metal. A partly filled 4f shell has several states in r²SCAN, and a calculation can end in one that is up to 0.1 eV per atom above the lowest.", "r²SCAN can give a metal moments that are too large, or that the real one lacks, and can choose the wrong order.", "The moment on Ce is the spin alone, without the orbital moment, which opposes the spin and is usually larger."], "caution": "Some of these results are doubtful; see the notes after them.", "structure": {"cell": {"a": 9.099, "c": 5.759}, "sites": [["Li", "2a", 0, 0, 0], ["Ce", "8h", 0.2007, 0.3998, 0], ["S", "2b", 0, 0, 0.5], ["S", "8h", 0.0972, 0.7074, 0]], "relaxed_in": "r²SCAN", "before_relaxation": {"source": "a calculated one from the Alexandria database", "space_group": "I4/m", "cell": {"a": 8.941, "c": 5.659}, "sites": [["Li", "2a", 0, 0, 0], ["Ce", "8h", 0.1996, 0.4007, 0], ["S", "2b", 0, 0, 0.5], ["S", "8h", 0.098, 0.708, 0]]}}, "values": {"formation_energy_eV_per_atom": -2.227, "energy_above_hull_meV_per_atom": 19, "cohesive_energy_eV_per_atom": 5.45, "band_gap_eV": 0.0, "states_at_fermi_level_per_eV_per_atom": 0.54, "unenhanced_sommerfeld_coefficient_mJ_per_K2_per_mol_of_atoms": 1.27, "density_g_per_cm3": 5.07, "volume_Å3_per_atom": 23.84, "magnetic_order": "ferromagnetic", "kind_of_order_is_decided_in_this_method": false, "net_moment_μB_per_formula_unit": 4.64, "dimensions_of_bonding": 3, "is_polar": false, "nearest_neighbours_Å": {"Li–S": 2.81, "Ce–S": 2.87}, "neighbours": {"Li": "6 S (4 at 2.81 and 2 at 2.88 Å) [LiS₆ octahedron]", "Ce": "6 S (1 at 2.87, 4 at 2.88 and 1 at 2.95 Å) [CeS₆ octahedron]", "S1": "4 Ce at 2.87 Å and 2 Li at 2.88 Å", "S2": "1 Li at 2.81 Å and 5 Ce (4 at 2.88 and 1 at 2.95 Å)"}, "lowest_mixture_of_other_formulas": [{"formula": "CeS", "space_group": "Fm-3m", "share_of_atoms": 0.6, "formation_energy_eV_per_atom": -2.349, "structure_is_from": "the Materials Project"}, {"formula": "LiCeS2", "space_group": "Pnma", "share_of_atoms": 0.4, "formation_energy_eV_per_atom": -2.09, "structure_is_by_analogy": true}], "energy_above_that_mixture_meV_per_atom": 19}, "notes_on_the_results": {"notes": ["Through its 6 S, Li shares edges with 12 Ce, and corners with 2 Li (Li–S–Li 180°) and 4 Ce. Through its 6 S, Ce shares edges with 3 Li and 9 Ce, and corners with 1 Li and 5 Ce (Ce–S–Ce 177 to 180°).", "The relaxed crystal is itself among the listed phases, one from Alexandria.", "The magnetic order is undecided, since the runs disagree on how the lowest states rank.", "The magnetic order is in doubt, since the runs that ranked the orders may have filled the orbitals differently."]}, "run_times": {"relaxation_and_ground_state": ["The learned potential PET-MAD, first guess at the structure, which DFT may not use (10 atoms): 13 s on 4 vCPUs (AMD EPYC).", "r²SCAN single point, 7 runs (spin-polarised): from 69 s (10 atoms, 45 k-points) to 5.3 min (20 atoms, 80 k-points, light settings) on 4 vCPUs, summing to 19 min.", "r²SCAN single point, 3 runs (spin-polarised, light settings): from 43 s (20 atoms, 80 k-points) to 3.2 min (10 atoms, 160 k-points) on 16 vCPUs (AMD EPYC), summing to 4.9 min.", "r²SCAN single point (20 atoms, 180 k-points, spin-polarised): 11 min on 32 vCPUs (AMD EPYC).", "r²SCAN relaxation (10 atoms, 180 k-points, spin-polarised, 7 steps): 6.3 min on 4 vCPUs (Intel Xeon 6975P-C).", "r²SCAN relaxation, 2 runs (spin-polarised): 53 s (10 atoms, 160 k-points, 4 steps) and 3.2 min (20 atoms, 80 k-points, 6 steps) on one H100 GPU.", "r²SCAN relaxation, 2 runs (spin-polarised): 6.0 min (10 atoms, 360 k-points, 4 steps) and 7.9 min (20 atoms, 80 k-points, 5 steps) on 16 vCPUs.", "r²SCAN relaxation, 2 runs (20 atoms, 180 k-points, spin-polarised, 4 steps): 24 to 25 min each on 32 vCPUs (AMD EPYC).", "r²SCAN relaxation, with its SCF unconverged, 3 runs (spin-polarised): from 54 s (10 atoms, 160 k-points) to 5.1 min (20 atoms, 180 k-points) on 16 vCPUs, summing to 7.2 min.", "r²SCAN single point, 3 runs (light settings): from 10 s (10 atoms, 160 k-points) to 60 s (20 atoms, 96 k-points, spin-polarised) on 4 vCPUs, summing to 1.8 min.", "r²SCAN single point with band energies (10 atoms, 360 k-points, bands at 125 k-points, spin-polarised): 65 s on one H100 GPU.", "r²SCAN single point with band energies, 2 runs (10 atoms, 360 k-points, bands at 125 k-points, spin-polarised): 81 s to 5.6 min each on 16 vCPUs (Intel Xeon).", "Together these used 42 vCPU-hours and 5.2 min of an H100."]}}